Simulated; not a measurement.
{"material": "amorphous Zr₃₉Al₃₄Ti₂₇ oxide", "family": "amorphous high-κ oxides", "design": {"base": "Zr", "second": "Al", "second_percent": 34, "third": "Ti", "third_percent": 27, "fourth": null, "fourth_percent": 0, "nitrogen": 0}, "nominal_atomic_percent": {"Al": 12.01, "O": 64.66, "Ti": 9.54, "Zr": 13.78}, "method": "One cell of this glass, which learned potentials quenched from the melt and DFT then relaxed. One cell's values scatter about the glass's. Springs kept the hot anions from pairing. So fast a quench leaves more disorder than a real glass has, and the composition may really crystallise or unmix. VASP then calculated the cells in r²SCAN+rVV10 at one k-point, without spin. A cell counts as relaxed if no force is over 0.15 eV/Å. A learned potential proposes how the ions follow a strain or a field, and directions in which it slides are pinned. That can leave one cell's modulus a fifth too high. The moduli are Voigt's averages, an upper bound. Neighbours are counted within 1.32 times the cation's usual distance to its three nearest anions, and their means are over the cations. The mean bond length averages each kind of bond's median. The formation energy is from the elements' crystals and molecules, whose runs had their own cutoff and k-meshes, with no correction. The electrons' responses are plain r²SCAN's. The spectrum is of independent electrons on a finer mesh, with the empty bands raised by HSE06's shift. Tauc's line is fitted where α is 30,000 to 200,000 per cm, and no gap is given where it ends well below the cells' lowest transitions. The index is at 633 nm, from ε∞ in a finite field, with that spectrum's dispersion.", "check_against_measurements": {"summary": "Against measurements on dense films and bulk glasses of oxides and oxynitrides, this method's mean error, and its root-mean-square error in a change, were: density 1% low and 5% (45 cases); Young's modulus 18% low and 21% (29 cases); index 1% high and 3% (34 cases); dielectric constant κ 3% low and 37% (76 cases); Tauc gap 13% low and 23% (31 cases, and 1 with no value). Over amorphous materials of all sorts, they were 1% high and 2% for 50 bond lengths, and 1% high and 13% for 53 coordination numbers. No formation energy or thermal conductivity was compared.", "properties": {"density": {"bar": "met", "least_change_taken_as_resolved": "12%"}, "Young's modulus": {"bar": "missed, with an error in a change of 21% (23% among films), against a bar of 11% and 64% for predicting no change", "least_change_taken_as_resolved": "26%"}, "refractive index": {"bar": "missed, with an error in a change of 4.1% among films, against a bar of 3.5% and 19% for predicting no change", "least_change_taken_as_resolved": "7%"}, "dielectric constant κ": {"bar": "missed, with an error in a change of 37% (45% among films), against a bar of 15% and 90% for predicting no change", "least_change_taken_as_resolved": "57%"}, "Tauc gap": {"bar": "missed, with an error in a change of 23%, against a bar of 9% and 39% for predicting no change", "least_change_taken_as_resolved": "26%"}, "mean bond length": {"bar": "missed, with an error in a change of 2.7% among films, against a bar of 2% and 22% for predicting no change", "least_change_taken_as_resolved": "4%"}, "mean coordination number": {"bar": "missed, with an error in a change of 13% (15% among films), against a bar of 10% and 69% for predicting no change", "least_change_taken_as_resolved": "17%"}}}, "known_limit": "In the comparison with measurements, five of nine films with much La or Zr had a calculated κ of 1.6 to 1.8 times the measured one, though two of LaLuO₃ had a third too little. So a rise in κ that comes from adding either may not be real.", "atoms_in_the_cell": {"Al": 12, "O": 64, "Ti": 10, "Zr": 13}, "density_g_per_cm3": 4.145, "youngs_modulus_gpa": 112.33, "mean_coordination": 5.343, "mean_bond_length_angstrom": 1.962, "formation_energy_ev_per_atom": -3.405, "bulk_modulus_gpa": 89.047, "shear_modulus_gpa": 43.547, "failures": [], "structure_from_the_learned_potential": {"cubic_cell_side_angstrom": 10.663, "positions_angstrom": {"Al": [[10.565, 7.811, 0.001], [7.373, 0.064, 8.63], [6.245, 2.183, 2.638], [7.316, 4.856, 3.571], [9.011, 3.648, 1.642], [6.256, 0.819, 0.184], [5.949, 9.861, 2.192], [10.605, 8.879, 7.627], [9.627, 2.194, 7.122], [1.759, 10.472, 6.491], [7.881, 4.951, 6.817], [9.965, 5.231, 4.21]], "O": [[0.345, 6.698, 4.154], [5.545, 1.65, 6.595], [3.002, 5.651, 10.086], [4.588, 8.642, 6.742], [9.667, 8.592, 6.151], [0.285, 0.614, 0.16], [5.778, 0.76, 9.095], [7.349, 3.524, 2.437], [5.458, 4.631, 4.059], [5.888, 7.658, 4.626], [8.104, 3.492, 0.05], [3.096, 10.219, 5.235], [2.645, 0.35, 2.042], [7.007, 0.66, 2.042], [6.867, 8.58, 1.524], [4.955, 10.435, 0.843], [9.642, 8.855, 1.163], [8.9, 6.625, 0.054], [0.308, 3.806, 4.341], [3.347, 7.313, 4.139], [5.561, 2.402, 0.755], [0.693, 5.287, 9.294], [2.416, 3.096, 8.709], [4.823, 9.892, 3.524], [7.747, 5.103, 8.806], [8.613, 8.024, 3.877], [3.905, 8.426, 9.593], [1.406, 4.855, 6.649], [6.758, 6.228, 2.628], [6.302, 4.239, 6.578], [0.774, 6.698, 1.272], [0.565, 10.53, 5.165], [3.866, 7.747, 1.454], [10.211, 2.387, 8.869], [0.681, 2.147, 6.456], [4.468, 1.899, 2.98], [8.133, 1.18, 7.526], [1.685, 8.68, 7.11], [10.491, 3.999, 0.637], [9.245, 3.936, 7.253], [7.768, 6.727, 7.014], [9.663, 2.113, 2.285], [6.519, 2.25, 4.441], [5.104, 3.56, 9.033], [5.007, 5.333, 1.033], [9.713, 10.51, 3.211], [1.448, 8.777, 2.908], [3.07, 0.845, 10.202], [9.13, 5.214, 2.638], [2.749, 0.634, 7.691], [9.905, 7.986, 8.947], [0.273, 10.603, 7.849], [3.351, 6.317, 7.7], [3.546, 3.231, 6.115], [2.708, 5.435, 2.495], [6.016, 6.604, 9.78], [7.401, 9.067, 8.08], [7.904, 0.268, 10.319], [1.399, 8.758, 10.367], [2.601, 3.107, 1.047], [1.987, 1.906, 4.186], [7.102, 10.158, 5.361], [9.007, 1.864, 5.381], [8.353, 5.129, 5.017]], "Ti": [[3.266, 0.673, 3.727], [3.68, 1.774, 1.098], [7.233, 1.178, 5.79], [5.286, 3.354, 5.501], [2.206, 4.905, 8.298], [4.363, 8.67, 4.896], [1.683, 3.38, 5.644], [4.349, 6.786, 10.568], [1.715, 7.006, 2.956], [3.322, 8.06, 7.844]], "Zr": [[9.555, 4.223, 9.388], [6.268, 4.385, 10.293], [4.712, 6.158, 2.952], [2.935, 9.495, 0.574], [4.29, 1.89, 8.179], [10.468, 8.936, 4.206], [9.35, 0.253, 1.193], [7.822, 7.279, 8.987], [10.514, 1.585, 4.098], [8.294, 7.342, 1.918], [1.199, 1.241, 9.15], [7.612, 8.248, 5.681], [1.619, 4.871, 0.73]]}}, "structure_relaxed_by_dft": {"cubic_cell_side_angstrom": 10.647, "positions_angstrom": {"Al": [[10.545, 7.772, 10.632], [7.349, 0.066, 8.603], [6.243, 2.176, 2.616], [7.3, 4.844, 3.561], [9.002, 3.641, 1.632], [6.238, 0.801, 0.175], [5.933, 9.821, 2.185], [10.577, 8.868, 7.609], [9.611, 2.196, 7.114], [1.76, 10.458, 6.49], [7.859, 4.948, 6.815], [9.947, 5.231, 4.215]], "O": [[0.343, 6.694, 4.156], [5.532, 1.626, 6.552], [3.008, 5.646, 10.081], [4.59, 8.625, 6.744], [9.645, 8.59, 6.128], [0.3, 0.59, 0.174], [5.759, 0.762, 9.071], [7.322, 3.533, 2.401], [5.447, 4.621, 4.056], [5.869, 7.638, 4.593], [8.104, 3.483, 0.039], [3.105, 10.207, 5.243], [2.622, 0.358, 2.059], [6.99, 0.639, 2.033], [6.843, 8.549, 1.491], [4.929, 10.411, 0.845], [9.623, 8.828, 1.139], [8.9, 6.573, 0.043], [0.303, 3.802, 4.343], [3.327, 7.309, 4.156], [5.556, 2.387, 0.758], [0.702, 5.3, 9.285], [2.407, 3.099, 8.711], [4.804, 9.87, 3.513], [7.725, 5.103, 8.778], [8.609, 8.013, 3.852], [3.909, 8.423, 9.601], [1.406, 4.864, 6.646], [6.75, 6.219, 2.622], [6.301, 4.195, 6.566], [0.761, 6.678, 1.281], [0.594, 10.522, 5.143], [3.855, 7.739, 1.473], [10.201, 2.39, 8.856], [0.685, 2.152, 6.444], [4.479, 1.887, 2.988], [8.108, 1.194, 7.508], [1.678, 8.669, 7.098], [10.482, 3.988, 0.635], [9.231, 3.937, 7.239], [7.733, 6.723, 6.993], [9.634, 2.107, 2.281], [6.542, 2.268, 4.411], [5.093, 3.574, 9.028], [4.991, 5.326, 1.055], [9.711, 10.495, 3.202], [1.453, 8.772, 2.876], [3.041, 0.84, 10.213], [9.115, 5.2, 2.64], [2.749, 0.639, 7.691], [9.873, 7.967, 8.922], [0.263, 10.59, 7.826], [3.362, 6.323, 7.694], [3.554, 3.227, 6.156], [2.695, 5.428, 2.512], [6.019, 6.586, 9.795], [7.384, 9.056, 8.046], [7.888, 0.266, 10.289], [1.401, 8.698, 10.322], [2.594, 3.097, 1.07], [2.013, 1.932, 4.189], [7.082, 10.145, 5.319], [9.006, 1.861, 5.369], [8.328, 5.126, 5.011]], "Ti": [[3.27, 0.67, 3.737], [3.669, 1.76, 1.102], [7.232, 1.182, 5.763], [5.282, 3.337, 5.475], [2.214, 4.907, 8.294], [4.346, 8.659, 4.899], [1.69, 3.39, 5.644], [4.352, 6.787, 10.558], [1.707, 6.993, 2.949], [3.318, 8.068, 7.853]], "Zr": [[9.541, 4.233, 9.371], [6.259, 4.379, 10.306], [4.712, 6.178, 2.96], [2.899, 9.467, 0.603], [4.283, 1.914, 8.147], [10.463, 8.926, 4.192], [9.331, 0.242, 1.192], [7.802, 7.272, 8.965], [10.522, 1.593, 4.088], [8.285, 7.313, 1.901], [1.195, 1.238, 9.142], [7.596, 8.232, 5.648], [1.626, 4.858, 0.739]]}}, "run_times": ["melt and quench on the learned potential PET-MAD-S 1.6 (with VASP's single points, to correct its pressure), 6 runs (99 to 102 atoms): 6,722 to 14,489 s each on 4 vCPUs (AMD EPYC).", "r²SCAN+rVV10 relaxation in VASP, 6 runs (99 to 102 atoms): 497 to 6,239 s each on 16 vCPUs (AMD EPYC, Intel Xeon).", "r²SCAN response to a field in VASP, 4 runs (99 to 102 atoms): 1,372 to 2,378 s each on 16 vCPUs (AMD EPYC).", "r²SCAN+rVV10 force constants in VASP, 4 runs (99 to 102 atoms): 709 to 1,114 s each on 16 vCPUs (AMD EPYC).", "r²SCAN+rVV10 elastic constants in VASP, 6 runs (99 to 102 atoms): 879 to 1,679 s each on 16 vCPUs (AMD EPYC, Intel Xeon).", "HSE06 levels in VASP, 4 runs (99 to 102 atoms): 200 to 403 s each on 16 vCPUs (AMD EPYC, Intel Xeon).", "r²SCAN optical spectrum in VASP, 4 runs (99 to 102 atoms): 783 to 857 s each on 16 vCPUs (AMD EPYC)."]}